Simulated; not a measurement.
{"material": "amorphous Si₆₈Ca₂₅Zr₇ oxynitride with 5% N", "family": "silicate glasses and oxynitrides", "design": {"base": "Si", "second": "Zr", "second_percent": 7, "third": "Ca", "third_percent": 25, "fourth": null, "fourth_percent": 0, "nitrogen": 5}, "nominal_atomic_percent": {"Ca": 9.23, "N": 3.15, "O": 59.91, "Si": 25.12, "Zr": 2.59}, "method": "One cell of this glass, which learned potentials quenched from the melt and DFT then relaxed. One cell's values scatter about the glass's. Springs kept the hot anions from pairing. So fast a quench leaves more disorder than a real glass has, and the composition may really crystallise or unmix. VASP then calculated the cells in r²SCAN+rVV10 at one k-point, without spin. A cell counts as relaxed if no force is over 0.15 eV/Å. A learned potential proposes how the ions follow a strain or a field, and directions in which it slides are pinned. That can leave one cell's modulus a fifth too high. The moduli are Voigt's averages, an upper bound. Neighbours are counted within 1.32 times the cation's usual distance to its three nearest anions, and their means are over the cations. The mean bond length averages each kind of bond's median. The formation energy is from the elements' crystals and molecules, whose runs had their own cutoff and k-meshes, with no correction. The electrons' responses are plain r²SCAN's. The spectrum is of independent electrons on a finer mesh, with the empty bands raised by HSE06's shift. Tauc's line is fitted where α is 30,000 to 200,000 per cm, and no gap is given where it ends well below the cells' lowest transitions. The index is at 633 nm, from ε∞ in a finite field, with that spectrum's dispersion.", "check_against_measurements": {"summary": "Against measurements on dense films and bulk glasses of oxides and oxynitrides, this method's mean error, and its root-mean-square error in a change, were: density 1% low and 5% (45 cases); Young's modulus 18% low and 21% (29 cases); index 1% high and 3% (34 cases); dielectric constant κ 3% low and 37% (76 cases); Tauc gap 13% low and 23% (31 cases, and 1 with no value). Over amorphous materials of all sorts, they were 1% high and 2% for 50 bond lengths, and 1% high and 13% for 53 coordination numbers. No formation energy or thermal conductivity was compared.", "properties": {"density": {"bar": "met", "least_change_taken_as_resolved": "12%"}, "Young's modulus": {"bar": "missed, with an error in a change of 21% (23% among films), against a bar of 11% and 64% for predicting no change", "least_change_taken_as_resolved": "26%"}, "refractive index": {"bar": "missed, with an error in a change of 4.1% among films, against a bar of 3.5% and 19% for predicting no change", "least_change_taken_as_resolved": "7%"}, "dielectric constant κ": {"bar": "missed, with an error in a change of 37% (45% among films), against a bar of 15% and 90% for predicting no change", "least_change_taken_as_resolved": "57%"}, "Tauc gap": {"bar": "missed, with an error in a change of 23%, against a bar of 9% and 39% for predicting no change", "least_change_taken_as_resolved": "26%"}, "mean bond length": {"bar": "missed, with an error in a change of 2.7% among films, against a bar of 2% and 22% for predicting no change", "least_change_taken_as_resolved": "4%"}, "mean coordination number": {"bar": "missed, with an error in a change of 13% (15% among films), against a bar of 10% and 69% for predicting no change", "least_change_taken_as_resolved": "17%"}}}, "atoms_in_the_cell": {"Ca": 9, "N": 4, "O": 59, "Si": 25, "Zr": 3}, "density_g_per_cm3": 2.843, "youngs_modulus_gpa": 66.876, "mean_coordination": 4.649, "mean_bond_length_angstrom": 1.939, "formation_energy_ev_per_atom": -2.967, "bulk_modulus_gpa": 45.817, "shear_modulus_gpa": 26.607, "failures": [], "structure_from_the_learned_potential": {"cubic_cell_side_angstrom": 11.089, "positions_angstrom": {"Ca": [[6.855, 2.235, 8.318], [3.882, 6.513, 5.922], [0.276, 9.584, 9.525], [5.964, 8.128, 2.996], [7.083, 10.234, 10.715], [0.34, 10.468, 1.622], [6.796, 8.164, 6.602], [10.437, 4.156, 4.611], [7.977, 0.925, 2.583]], "N": [[1.247, 3.166, 5.077], [10.696, 8.041, 4.968], [7.914, 6.323, 7.753], [0.65, 7.111, 9.21]], "O": [[5.64, 9.331, 9.239], [8.286, 5.501, 0.646], [1.833, 8.294, 2.991], [9.638, 2.074, 3.984], [10.01, 4.279, 2.121], [7.586, 0.536, 6.926], [5.976, 3.952, 4.71], [3.414, 7.667, 9.731], [1.502, 4.553, 1.46], [2.699, 2.253, 10.864], [3.217, 1.731, 5.069], [6.39, 6.575, 4.891], [8.993, 2.722, 10.298], [3.735, 4.053, 6.007], [7.722, 8.019, 1.248], [2.628, 5.309, 10.276], [9.216, 7.451, 10.262], [5.446, 10.427, 5.956], [5.202, 7.063, 7.889], [10.368, 8.458, 2.188], [8.694, 9.46, 6.065], [2.422, 6.245, 7.668], [3.915, 3.938, 1.229], [3.151, 6.671, 1.381], [0.948, 9.027, 7.258], [7.683, 3.08, 1.416], [3.615, 8.929, 7.518], [1.58, 8.914, 0.465], [10.195, 0.572, 6.224], [0.855, 0.702, 3.976], [5.545, 1.93, 6.432], [4.327, 1.042, 1.375], [6.183, 10.338, 1.868], [10.98, 6.33, 0.629], [2.088, 10.904, 8.419], [10.076, 5.021, 9.673], [2.331, 2.171, 2.504], [0.291, 6.036, 3.261], [4.169, 10.799, 3.622], [0.54, 0.398, 10.653], [8.208, 8.732, 3.582], [6.532, 6.848, 10.4], [4.527, 8.421, 4.735], [0.08, 2.752, 8.85], [2.488, 2.432, 7.667], [7.686, 5.122, 3.112], [9.33, 10.404, 8.53], [8.871, 10.363, 1.27], [3.933, 9.221, 1.627], [2.714, 10.284, 5.703], [10.413, 5.516, 6.731], [9.807, 10.564, 3.942], [6.861, 0.924, 4.333], [5.903, 4.184, 7.38], [6.839, 1.36, 10.549], [6.697, 3.904, 10.01], [8.845, 3.686, 7.862], [1.794, 6.833, 5.169], [8.328, 4.75, 5.544]], "Si": [[4.146, 9.961, 5.006], [5.25, 3.498, 6.081], [8.416, 4.478, 1.85], [8.887, 8.936, 2.027], [6.375, 0.661, 5.768], [9.05, 10.796, 7.039], [4.636, 10.686, 2.077], [7.469, 2.782, 10.883], [4.516, 8.344, 8.74], [1.931, 1.962, 4.067], [2.575, 8.258, 1.501], [2.274, 6.565, 9.266], [8.864, 5.167, 7.057], [2.872, 5.148, 0.794], [7.928, 6.948, 0.04], [3.331, 2.351, 1.23], [9.852, 3.513, 9.182], [10.425, 0.848, 4.616], [2.536, 2.86, 6.151], [10.553, 6.472, 10.167], [0.825, 7.447, 3.959], [7.057, 5.156, 4.608], [2.325, 9.878, 7.223], [0.16, 5.331, 1.821], [9.471, 9.1, 4.633]], "Zr": [[6.392, 5.622, 8.781], [1.568, 1.545, 9.411], [0.635, 7.077, 6.851]]}}, "structure_relaxed_by_dft": {"cubic_cell_side_angstrom": 11.092, "positions_angstrom": {"Ca": [[6.83, 2.236, 8.327], [3.883, 6.524, 5.918], [0.276, 9.598, 9.522], [5.965, 8.122, 2.991], [7.1, 10.239, 10.707], [0.336, 10.482, 1.606], [6.789, 8.173, 6.588], [10.431, 4.149, 4.624], [7.987, 0.924, 2.579]], "N": [[1.247, 3.16, 5.079], [10.693, 8.031, 4.974], [7.908, 6.342, 7.759], [0.655, 7.118, 9.212]], "O": [[5.647, 9.34, 9.234], [8.287, 5.514, 0.651], [1.837, 8.285, 3.0], [9.644, 2.078, 3.993], [10.018, 4.271, 2.113], [7.584, 0.526, 6.947], [5.981, 3.948, 4.699], [3.425, 7.663, 9.74], [1.511, 4.547, 1.474], [2.698, 2.268, 10.873], [3.225, 1.733, 5.077], [6.39, 6.576, 4.889], [8.998, 2.726, 10.31], [3.738, 4.063, 6.006], [7.722, 8.033, 1.24], [2.619, 5.312, 10.286], [9.221, 7.455, 10.263], [5.439, 10.428, 5.969], [5.2, 7.075, 7.881], [10.373, 8.459, 2.182], [8.691, 9.463, 6.063], [2.43, 6.246, 7.671], [3.929, 3.946, 1.236], [3.157, 6.673, 1.391], [0.934, 9.036, 7.26], [7.684, 3.083, 1.417], [3.6, 8.933, 7.529], [1.576, 8.914, 0.468], [10.194, 0.564, 6.236], [0.859, 0.701, 3.986], [5.554, 1.928, 6.423], [4.334, 1.046, 1.377], [6.196, 10.334, 1.859], [10.998, 6.333, 0.631], [2.086, 10.92, 8.415], [10.081, 5.022, 9.684], [2.339, 2.165, 2.509], [0.295, 6.029, 3.267], [4.183, 10.804, 3.622], [0.537, 0.405, 10.646], [8.21, 8.741, 3.576], [6.526, 6.853, 10.396], [4.532, 8.422, 4.737], [0.065, 2.743, 8.824], [2.496, 2.446, 7.673], [7.703, 5.126, 3.117], [9.336, 10.382, 8.537], [8.885, 10.372, 1.262], [3.931, 9.226, 1.636], [2.709, 10.282, 5.699], [10.411, 5.512, 6.742], [9.814, 10.564, 3.947], [6.892, 0.885, 4.342], [5.913, 4.183, 7.372], [6.839, 1.359, 10.551], [6.698, 3.909, 10.011], [8.826, 3.696, 7.874], [1.796, 6.832, 5.182], [8.328, 4.751, 5.549]], "Si": [[4.147, 9.963, 5.006], [5.252, 3.496, 6.073], [8.422, 4.482, 1.848], [8.891, 8.94, 2.019], [6.383, 0.651, 5.777], [9.047, 10.79, 7.047], [4.648, 10.69, 2.074], [7.47, 2.784, 10.886], [4.518, 8.349, 8.742], [1.936, 1.96, 4.072], [2.576, 8.261, 1.508], [2.277, 6.569, 9.27], [8.853, 5.177, 7.067], [2.876, 5.148, 0.802], [7.924, 6.956, 0.034], [3.34, 2.357, 1.236], [9.848, 3.516, 9.183], [10.431, 0.846, 4.625], [2.536, 2.872, 6.151], [10.559, 6.476, 10.173], [0.825, 7.442, 3.969], [7.062, 5.156, 4.606], [2.315, 9.884, 7.221], [0.164, 5.329, 1.824], [9.474, 9.099, 4.632]], "Zr": [[6.386, 5.627, 8.774], [1.568, 1.558, 9.407], [0.627, 7.078, 6.863]]}}, "run_times": ["melt and quench on the learned potential PET-MAD-S 1.6 (with VASP's single points, to correct its pressure), 6 runs (98 to 103 atoms): 5,312 to 6,212 s each on 4 vCPUs (AMD EPYC).", "r²SCAN+rVV10 relaxation in VASP, 6 runs (98 to 103 atoms): 256 to 1,857 s each on 16 vCPUs (AMD EPYC, Intel Xeon).", "r²SCAN response to a field in VASP, 4 runs (98 to 103 atoms): 948 to 2,265 s each on 16 vCPUs (AMD EPYC, Intel Xeon).", "r²SCAN+rVV10 force constants in VASP, 4 runs (98 to 103 atoms): 544 to 1,106 s each on 16 vCPUs (AMD EPYC).", "r²SCAN+rVV10 elastic constants in VASP, 6 runs (98 to 103 atoms): 756 to 1,335 s each on 16 vCPUs (AMD EPYC, Intel Xeon).", "HSE06 levels in VASP, 4 runs (98 to 103 atoms): 191 to 234 s each on 16 vCPUs (AMD EPYC, Intel Xeon).", "r²SCAN optical spectrum in VASP, 4 runs (98 to 103 atoms): 519 to 629 s each on 16 vCPUs (AMD EPYC).", "r²SCAN response to a field in VASP (again, by damped steps, as the Born charges had missed their sum rule) (100 atoms): 3,150 s on 16 vCPUs (AMD EPYC)."]}